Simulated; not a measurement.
{"formula": "Cd3ZnBr8", "space_group": "R-3m", "property": "Bader charges", "method": {"name": "r²SCAN+rVV10, with Bader's analysis of the density", "program": "our DFT code", "known_error": "In our tests on over 100 crystals, our DFT code's and VASP's mean charges of an element differed by 0.01 e in the median, and by about 0.3 e at most, in perchlorates, where our DFT code's match a calculation with all the electrons."}, "notes": ["A Bader charge is not an oxidation state: in a salt it's usually smaller, and in an alloy it also counts how the atoms share the space.", "Our own script averages the atoms' charges, and gives any maximum of the density on a bond between two like atoms of a non-metal or metalloid to those atoms.", "The remaining notes are on the crystal's structure and ground state.", "The gap of a halide in r²SCAN+rVV10 is typically 25 to 35% too narrow, by our tests."], "values": {"mean_charges_e": {"Cd": 1.08, "Zn": 1.09, "Br": -0.54}, "mean_basin_volumes_Å3": {"Cd": 16.7, "Zn": 11.7, "Br": 34.0}}, "structure": {"cell": {"a": 7.847, "c": 18.841}, "sites": [["Cd", "9d", 0.5, 0, 0.5], ["Zn", "3b", 0, 0, 0.5], ["Br", "6c", 0, 0, 0.2503], ["Br", "18h", 0.1589, 0.8411, 0.5811]], "relaxed_in": "r²SCAN+rVV10", "starting_structure": "a calculated one from the Alexandria database"}, "ground_state": {"method": "r²SCAN+rVV10", "program": "our DFT code", "energy_above_hull_meV_per_atom": 18, "magnetic_order": "none"}, "run_times": {"this_property": ["Our DFT code, r²SCAN+rVV10 single point with Bader charges (12 atoms, 5×5×5 k-mesh): 31 s on 4 vCPUs (Intel Xeon)."]}}